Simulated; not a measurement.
{"formula": "PbAs2O6", "space_group": "P-31m", "property": "point defect", "of": {"defect": "Mo on As's site"}, "method": {"name": "HSE06 supercell at one k-point, with the atoms held where r²SCAN left them after a search in PBEsol, and corrected for its size, with a higher spin's energy counted from its closed shell's by a second code", "program": "VASP 6.6.1, with our DFT code for the band gap and the permittivities, our DFT code for the energy of a higher spin against its closed shell, and pydefect 0.10.1 for the correction", "known_error": "Twenty donors' levels were 0.13 eV from measured ones on average, but the eight deeper than 0.1 eV were 0.3 off and the worst 1.2. None of those checks against measurement had a state whose energy was counted from its closed shell's by a second code, as one is here."}, "notes": ["Charges from +1 to −1 were calculated, in a supercell of 72 atoms whose images lie 9.8 Å apart. There, at one mean-value k-point, away from Γ, VASP relaxed eight defect structures with PBEsol, and then, with r²SCAN, the best at each charge that the defect held. A relaxation stops, often at its first step in the second functional, once it is predicted to gain under 4 meV more in the first or 8 meV in the second, and that gain is counted. One that runs out of steps may have up to 50 meV left. The size correction (after Kumagai and Oba) uses a static permittivity of 15 to 26 by axis.", "Where Mo has a partly filled d or f shell, its levels are less sure, since its structures and spins come from semilocal functionals, and a hybrid too can misplace such a shell.", "In such a compound of Pb, HSE06's gap may be too wide as well as too narrow, and the levels' depths err with it.", "The remaining notes are on the crystal's structure and ground state.", "The gap in r²SCAN is typically 20 to 30% too narrow, by our tests.", "With spin–orbit coupling a gap in r²SCAN is usually too narrow, so it needn't be nearer the real one than the gap without."], "structure": {"cell": {"a": 4.889, "c": 5.528}, "sites": [["Pb", "1a", 0, 0, 0], ["As", "2d", "1/3", "2/3", 0.5], ["O", "6k", 0.3841, 0, 0.3127]], "relaxed_in": "r²SCAN", "starting_structure": "a calculated one from the Materials Project"}, "values": {"host_band_gap_eV": 3.86, "stable_charges": [1, 0, -1], "transition_levels": [{"charges": "+1/0", "above_valence_band_eV": 1.44, "below_conduction_band_eV": 2.42}, {"charges": "0/-1", "above_valence_band_eV": 2.76, "below_conduction_band_eV": 1.1}]}, "ground_state": {"method": "r²SCAN", "program": "our DFT code", "energy_above_hull_meV_per_atom": 0, "magnetic_order": "none"}, "notes_on_the_results": {"notes": ["VASP then ran HSE06 on three of the defect's structures and on the perfect cell, with the atoms held. Those are the states that were stable in r²SCAN or might become so, with any other spin that lay lowest in PBEsol but that neither of the two could hold, and the hybrid hasn't tested any other charge. The valence-band top is the perfect cell's highest level, moved by r²SCAN's step from its k-point to the true top, and the gap of 3.9 eV is HSE06's by our DFT code. These values leave out spin–orbit coupling, which narrows the ground state's gap by 0.17 eV.", "As the Fermi level rises through the gap, the defect's charge goes from +1 to 0, then −1. (+1/0) lies 1.44 eV above the valence-band top and 2.42 eV below the conduction-band bottom. (0/−1) lies 2.76 eV above the valence-band top and 1.10 eV below the conduction-band bottom.", "At a charge of +1, it has 6 O at 1.92 Å, where As had 6 O at 1.84 Å. At a charge of 0, with one unpaired electron and 90% of the atoms' spin on one Mo, it has 6 O at 1.96 Å, where As had 6 O at 1.84 Å. At a charge of −1, with two unpaired electrons and 77% of the atoms' spin on one Mo, it has 6 O at 1.93 to 2.04 Å, where As had 6 O at 1.84 Å.", "Where a closed shell's last filled and first empty orbitals lay close in energy and were at least partly localised, our DFT code relaxed it in r²SCAN both without spin and as a triplet. For the charge of −1, where they lay 0.86 eV apart, the triplet was then relaxed in VASP too, and there it lies 0.37 eV lower than the closed shell, and so takes its place. Our DFT code then ran HSE06 on both spins, each held at its own structure in r²SCAN. The higher spin's energy is VASP's for the closed shell plus our DFT code's difference, and its atoms' spins are our DFT code's, by Hirshfeld's partition. In HSE06 the triplet at −1 is 0.55 eV lower than the closed shell, and takes its place. No state with opposed spins and no net moment was sought.", "Each charge's spin was chosen at a k-point that splits degenerate levels, and in PBEsol unless another came close there or a triplet was run as above, so a higher one may be the true one. Only the nearest neighbours are listed, so longer bonds may be left out."]}, "run_times": {"this_property": ["Our DFT code, r²SCAN single point (9 atoms, 81 k-points): 6 s on 4 vCPUs (Intel Xeon).", "Our DFT code, HSE06 single point with band energies (9 atoms, 4×4×4 k-mesh, bands at 1 k-point): 9 s on 16 vCPUs (Intel Xeon).", "Our DFT code, r²SCAN single point with band energies (9 atoms, 6×6×6 k-mesh, bands at 4 k-points): 6 s on 4 vCPUs (Intel Xeon).", "Our DFT code, r²SCAN DFPT Γ-point phonons, permittivity and Born charges with their ground state (9 atoms, 81 k-points, further k-points of its own for the field's response): 8 s on 16 vCPUs (AMD EPYC).", "pydefect, finite-size charge corrections, 13 runs: 2 to 4 s each on 4 vCPUs, summing to 41 s.", "Our DFT code, r²SCAN relaxation of a supercell's atoms, to compare its spins, 2 runs (72 atoms, 1 k-point): 2.5 min (5 steps) and 8.7 min (spin-polarised, 8 steps) on 4 vCPUs (Intel Xeon).", "Our DFT code, HSE06 single point of a supercell, to compare its spins, 2 runs (72 atoms, 1 k-point): 8.4 min and 16 min (spin-polarised) on 4 vCPUs (Intel Xeon).", "Its runs, timed or not, include those on the perfect crystal, and the semilocal search for the defect's structures."]}}